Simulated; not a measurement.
{"formula": "Y3TaO7", "space_group": "C222_1", "property": "point defect", "of": {"defect": "O vacancy", "site": ["O", "8c", 0.1804, 0.3717, 0.5425]}, "method": {"name": "HSE06 supercell at one k-point, with the atoms held where r²SCAN left them after a search in PBEsol, and corrected for its size", "program": "VASP 6.6.1, with our DFT code for the band gap and the permittivities, and pydefect 0.10.1 for the correction", "known_error": "Seven anion vacancies' levels were 0.5 eV from measured ones on average."}, "notes": ["Only the nearest neighbours are listed, so longer bonds may be left out.", "The remaining notes are on the crystal's structure and ground state.", "In a wide-gap oxide of Ti, V, Nb, Ta, Mo or W, the gap in r²SCAN is typically 0 to 15% below the measured edge of absorption, by our tests."], "caution": "Some of these results are doubtful; see the notes after them.", "structure": {"cell": {"a": 7.505, "b": 10.491, "c": 7.432}, "sites": [["Y", "4a", -0.0324, 0, 0], ["Y", "8c", 0.2328, 0.2675, 0.2579], ["Ta", "4a", 0.4982, 0, 0], ["O", "4b", 0, 0.1396, 0.25], ["O", "4b", 0, 0.433, 0.25], ["O", "4b", 0, 0.8712, 0.25], ["O", "8c", 0.1804, 0.3717, 0.5425], ["O", "8c", 0.2046, 0.3772, 0.9755]], "relaxed_in": "r²SCAN", "starting_structure": "a measured one from the Crystallography Open Database"}, "values": {"host_band_gap_eV": 5.15, "stable_charges": [2, 0, -1, -2], "transition_levels": [{"charges": "+2/0", "above_valence_band_eV": 3.97, "below_conduction_band_eV": 1.18}, {"charges": "0/-1", "above_valence_band_eV": 3.99, "below_conduction_band_eV": 1.16}, {"charges": "-1/-2", "above_valence_band_eV": 4.52, "below_conduction_band_eV": 0.62}]}, "ground_state": {"method": "r²SCAN", "program": "our DFT code", "energy_above_hull_meV_per_atom": 0, "magnetic_order": "none"}, "notes_on_the_results": {"notes": ["Charges from +2 to −2 were calculated, in a supercell of 66 atoms whose images lie 9.8 Å apart. There, at one mean-value k-point, away from Γ, VASP relaxed 14 defect structures with PBEsol, and then, with r²SCAN, the best at each charge that the defect held. A relaxation stops, often at its first step in the second functional, once it is predicted to gain under 4 meV more in the first or 8 meV in the second, and that gain is counted. One that runs out of steps may have up to 50 meV left. The size correction (after Kumagai and Oba) uses a static permittivity of 22 to 24 by axis. Of three sites it is on the one that is lowest at a charge of +2, by 1.36 and 1.43 eV in PBEsol. Its other charges were started only there, and on another site its levels may differ. Of the five sites that O has, only three were calculated.", "VASP then ran HSE06 on five of the defect's structures and on the perfect cell, with the atoms held. Those are the states that were stable in r²SCAN or might become so, and the hybrid hasn't tested any other charge. The valence-band top is the perfect cell's highest level, moved by r²SCAN's step from its k-point to the true top, and the gap of 5.1 eV is HSE06's by our DFT code. These values leave out spin–orbit coupling, which narrows the ground state's gap by 0.07 eV.", "As the Fermi level rises through the gap, the defect's charge goes from +2 to 0, then −1, then −2. (+2/0) lies 3.97 eV above the valence-band top and 1.18 eV below the conduction-band bottom. It takes more than one electron at once (negative U), and there the charge +1 lies 0.13 eV higher. (0/−1) lies 3.99 eV above the valence-band top and 1.16 eV below the conduction-band bottom. (−1/−2) lies 4.52 eV above the valence-band top and 0.62 eV below the conduction-band bottom.", "Counting from the valence-band top, the study from r²SCAN's energies, in the same gap, has (+2/−1) at 3.96 eV; (−1/−2) at 4.49 eV.", "At a charge of +2, one O atom nearby moves 1.7 Å, to lie between two empty sites, and then has 1 Ta at 1.87 Å. At a charge of 0, its nearest Ta (at first 1.93 Å away) moves about 0.05 Å outwards, and its nearest Y (at first 2.26 Å away) moves about 0.05 Å outwards. At a charge of −1, with one unpaired electron and 68% of the atoms' spin on two Ta and one Y, its nearest Ta (at first 1.93 Å away) moves about 0.25 Å outwards, and its nearest Y (at first 2.26 Å away) moves about 0.1 Å outwards. At a charge of −2, its nearest Ta (at first 1.93 Å away) moves about 0.25 Å inwards, and its nearest Y (at first 2.26 Å away) moves about 0.2 Å inwards.", "In the study in r²SCAN, the last electron at a charge of −2 is bound hardly more deeply, if at all, than one that traps itself in the perfect crystal, which gains 0.84 eV with its self-interaction avoided. So it may belong or pass to the host, and that charge may not be stable. In such a compound of Ta, HSE06's gap may be too wide as well as too narrow, and the levels' depths err with it.", "Another form of this crystal is 1 meV per atom lower, so this one may be unstable to a distortion that this supercell can't hold."]}, "run_times": {"this_property": ["Our DFT code, r²SCAN single point (22 atoms, 36 k-points): 15 s on 4 vCPUs (AMD EPYC).", "Our DFT code, HSE06 single point with band energies (22 atoms, 3×3×3 k-mesh, bands at 4 k-points): 82 s on 16 vCPUs (AMD EPYC).", "Our DFT code, r²SCAN single point with band energies (22 atoms, 64 k-points, bands at 4 k-points): 20 s on 4 vCPUs (AMD EPYC).", "Our DFT code, r²SCAN DFPT Γ-point phonons, permittivity and Born charges with their ground state (22 atoms, 36 k-points, further k-points of its own for the field's response): 81 s on 16 vCPUs (AMD EPYC).", "pydefect, finite-size charge corrections, 19 runs: 1 to 3 s each on 4 vCPUs, summing to 38 s.", "Its runs, timed or not, include those on the perfect crystal, and the semilocal search for the defect's structures."]}}